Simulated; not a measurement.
{"formula": "LaMgPd", "space_group": "P-62m", "property": "orbital make-up of the electronic states", "method": {"name": "r²SCAN, with Löwdin's projections of the states", "program": "our DFT code", "known_error": "In our tests on 61 crystals, our DFT code and VASP agreed within 0.05 eV on a centre and 1 point on a share nine times in ten, but another choice of orbitals often changes a share by 10 to 60% of itself, and typically moves a centre by 0.1 eV, or by 0.3 for an early metal's d and 0.7 for a metal's p."}, "notes": ["Our DFT code projects the states on free atoms' orbitals, made orthogonal by Löwdin's method, and our own script averages over energy, so counts and shares are approximate.", "A shell's centre is the mean energy of the middle 80% of its filled states, over all its element's atoms, and its marks are the means around their 10% and 90% points. Its count includes its share of the bonds, so a formally empty shell has one too.", "Energies are from the Fermi level, and states are counted down to −12 eV, or −17 for La 5d. A shell may have gaps between its marks, so its centre is a mean and needn't be a level. Weight in a distant band can pull a mark far out, and the centre too.", "Densities of states are of both spins, and are converged to about 5%, except beside narrow peaks and in dips. Those at the Fermi level are averaged over about 0.1 eV, so beside a steep edge they take in its tail.", "The rest of the states lies in shells that aren't named, such as most elements' outer s, or in no orbital, as between the atoms. Most metals' empty p shells aren't projected on, so their neighbours' counts and shares take in part of that weight.", "The d shell of La is wide enough to take in part of the neighbours' states, so its weight in the filled states and at the Fermi level can be too high.", "The f shell of La is empty in the free atom, so its count is mixed in from other states, and its weight in the filled states and at the Fermi level depends much on the projection."], "values": {"filled_shells": {"La 5d": {"electrons_per_atom": 2.4, "centre_eV": -1.91, "lower_mark_eV": -3.9, "upper_mark_eV": -0.2}, "La 4f": {"electrons_per_atom": 0.2, "centre_eV": -1.83, "lower_mark_eV": -3.6, "upper_mark_eV": -0.1}, "Pd 4d": {"electrons_per_atom": 9.4, "centre_eV": -3.32, "lower_mark_eV": -3.9, "upper_mark_eV": -2.8}}, "states_at_the_fermi_level_per_eV_per_atom": 0.72, "mean_states_per_eV_per_atom_in_ranges_from_the_fermi_level": {"−1.5 to 0 eV": 0.52, "−0.3 to 0 eV": 0.68, "0 to 0.3 eV": 0.73, "0 to 1.5 eV": 0.8}, "shares_at_the_fermi_level_percent": {"La 5d": 55, "La 4f": 6, "Pd 4d": 6, "the rest": 33}, "states_at_the_fermi_level_per_eV_per_atom_of_its_element": {"La 5d": 1.19, "La 4f": 0.13, "Pd 4d": 0.12}}, "structure": {"cell": {"a": 7.764, "c": 4.145}, "sites": [["La", "3f", 0.4182, 0, 0], ["Mg", "3g", 0.7673, 0, 0.5], ["Pd", "1a", 0, 0, 0], ["Pd", "2d", "1/3", "2/3", 0.5]], "relaxed_in": "r²SCAN", "starting_structure": "a calculated one from the Materials Project"}, "ground_state": {"method": "r²SCAN", "program": "our DFT code", "energy_above_hull_meV_per_atom": 0, "magnetic_order": "none"}, "notes_on_the_results": {"notes": ["Within 1.5 eV of the Fermi level the density of states, per eV and atom and averaged over about 0.1 eV, is highest (1.27) at the upper end of that range. Within 1.5 eV of the Fermi level it is lowest (0.26) at −0.80 eV.", "The remaining notes are on the crystal's structure and ground state.", "An estimate puts this formula's other structure higher. It rests on a stored DFT result in our DFT code's r²SCAN+rVV10, shifted by a fit to the scale of our DFT code's r²SCAN. Only the shift depends on a structure that a learned potential relaxed."]}, "run_times": {"this_property": ["Our DFT code, r²SCAN single point with density of states (9 atoms, 324 k-points, 1,600-point k-mesh for the density of states): 18 s on 16 vCPUs (AMD EPYC)."]}}